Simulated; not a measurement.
{"material": "amorphous SiO₂/largely crystalline HfO₂ with an oxide layer of 75% P and 25% La", "family": "dipole layers between amorphous silica and largely crystalline hafnia", "design": {"dopant": "La", "codopant": "P", "share": 75}, "added_cations_1e14_per_cm2": {"La": 1.81, "P": 5.44}, "method": "Learned potentials made this structure. NEP89 quenched the two films, and PET-MAD relaxed them, and then, with every mass set to 25 u, melted the middle of the stack at 5000 K, held it at 3200 K for 4.5 ps, cooled it to 1400 K in 9 ps and then to 100 K, and relaxed it. r²SCAN at 500 eV (PAW, Γ point, dipole correction) then relaxed it for up to 12 steps, towards 0.12 eV/Å. Atoms tagged 0 stayed where the potentials put them, and those tagged 2 moved as one body. The undoped stacks' and crystalline oxides' values were calculated beforehand in the DFT code, with the same PAW files. A threshold shift is the vacuum step of a blank, which is the same stack with a layer of HfO₂, less this stack's. In trials with P alone, no chain of bonds joined the silica to the hafnia in 3 of 16 cells. The shift of such a cell is that of two separate faces with the oxide between them, and not of a bonded gate stack.", "check_against_measurements": "This method missed its check: for six elements, differences between mean shifts were 0.32 V off, where 0.25 was allowed and predicting no change gives 0.44. That supports a large change's direction, and not its size. The other quantities are unchecked. No measured shift was compared for P.", "limits": "There is no silicon channel, gate metal or fixed charge, and the layer was put at the interface by hand. The potentials have no explicit long-range electrostatics. PET-MAD's energies favour large dipoles more than r²SCAN's do, so it probably exaggerates differences between layers. The slab's free faces can set its gap. The melt's height is fixed by an assumed volume for each oxide, which the added thickness mostly repeats.", "note": "This is one small glass. Its step scatters from glass to glass by 0.6 to 1.2 V, depending on the layer, so only the mean of many is a prediction. A state's shares are as the DFT code divides it among the atoms, and another division would give other shares.", "zero_of_the_shifts": "The blank only adds HfO₂ to HfO₂, which should shift nothing, yet its vacuum step lies 0.26 ± 0.05 V from that of the stack with no layer, for an unknown cause. So the zero of these shifts is unsure by about that much, and those from the blank were mostly more negative than the measured ones.", "threshold_shift_of_all_cells_V": {"mean": -0.51, "standard_error": 0.103, "cells": 127, "mean_from_the_stack_with_no_layer": -0.246}, "r2SCAN": {"vacuum_step_hafnia_less_silica_eV": -0.458, "slab_gap_eV": 4.411, "highest_filled_state_shares": {"O": 0.95, "Si": 0.0, "Hf": 0.05, "P": 0.0, "La": 0.0}, "lowest_empty_state_shares": {"O": 0.39, "Si": 0.0, "Hf": 0.61, "P": 0.0, "La": 0.0}, "threshold_shift_V": -1.091, "largest_force_left_eV_per_angstrom": 0.856, "dopants": {"La": {"effective_coordination_number": 5.93, "oxygen_bond_angstrom": 2.45, "share_of_its_oxygens_on_Si": 0.0, "share_of_its_oxygens_on_Hf": 0.33}, "P": {"effective_coordination_number": 3.92, "oxygen_bond_angstrom": 1.539, "share_of_its_oxygens_on_Si": 0.05, "share_of_its_oxygens_on_Hf": 0.5}}, "Si_O_Si_bridges": 47, "oxygens_on_one_Si": 2, "O_O_bonds": 0}, "structure_from_the_learned_potentials": {"cell_angstrom": [10.5, 10.5, 30.0], "elements": "O O Si O O O O O O O Si O O O Si Si O O Si Si O O Si Si O O Si O Si Si O Si Si Si Si Si O Si Si O Si O Si O O O O O Si O O O O O O Si O O O O O O O Si O O Si O O O O O Hf O O Hf O O O O O Hf Hf Hf O Hf O O O O Hf O O O Hf O O Hf Hf O O O O O O O Hf O O O Hf Hf Hf O O O O O O O O Hf O O O Hf Hf Hf O Hf O Hf O O Hf O O O O Hf Hf Hf O O O O P P O O La La O O O P P O O O O P O P O O O O O O", "tags": "01011101001011010000100101111100011100000000010100001111011111011111100021121221221111222221221111221121121221112112212122112112122221121122122111111111111111111111111111", "positions_angstrom": [[8.918, 8.432, 8.256], [3.482, 10.333, 12.522], [9.775, 1.052, 7.022], [7.514, 9.633, 9.983], [9.778, 8.427, 10.78], [5.533, 0.381, 10.989], [4.837, 8.443, 7.854], [1.509, 6.991, 10.252], [6.283, 1.078, 8.47], [0.777, 1.049, 6.435], [10.123, 4.227, 12.204], [5.702, 6.305, 5.425], [1.143, 9.766, 9.736], [5.0, 6.594, 9.831], [7.134, 6.383, 6.298], [2.091, 9.734, 13.28], [3.78, 4.45, 5.17], [2.109, 9.531, 5.31], [1.842, 8.138, 6.151], [5.511, 2.351, 7.824], [8.915, 5.36, 12.46], [2.535, 3.349, 7.124], [4.111, 5.93, 5.821], [8.26, 3.339, 10.203], [6.579, 3.515, 7.601], [1.439, 8.736, 12.19], [0.656, 0.831, 9.73], [1.04, 4.962, 11.923], [0.882, 8.451, 10.693], [8.485, 8.33, 9.817], [4.159, 5.885, 7.445], [8.142, 3.76, 7.323], [2.794, 3.078, 8.693], [10.441, 1.308, 12.836], [2.11, 5.541, 10.818], [4.843, 6.724, 11.428], [8.94, 2.442, 6.723], [2.239, 0.499, 6.008], [9.228, 8.556, 6.665], [8.087, 7.658, 5.896], [5.133, 6.892, 8.288], [8.111, 5.044, 6.298], [3.501, 2.99, 5.86], [4.367, 2.756, 8.893], [4.866, 2.257, 6.35], [0.118, 1.069, 11.243], [2.849, 6.98, 5.502], [7.178, 4.327, 10.876], [3.508, 9.333, 8.183], [3.264, 0.193, 7.289], [6.653, 6.576, 7.84], [2.259, 8.384, 7.72], [9.708, 3.452, 10.87], [3.46, 5.907, 11.693], [9.564, 9.249, 16.872], [4.365, 9.785, 11.222], [0.204, 7.961, 6.208], [2.408, 4.429, 9.634], [7.724, 1.822, 10.381], [7.852, 6.936, 10.405], [4.762, 8.311, 11.751], [5.259, 6.976, 17.556], [8.663, 4.085, 8.834], [6.779, 0.577, 9.951], [3.647, 9.648, 9.772], [7.853, 0.363, 15.58], [7.58, 5.764, 11.522], [1.847, 1.868, 9.296], [2.477, 8.978, 14.648], [9.102, 10.183, 6.413], [2.8, 1.732, 5.077], [9.939, 0.973, 8.642], [10.388, 8.081, 24.496], [5.099, 0.142, 21.207], [8.627, 10.072, 21.207], [6.888, 2.833, 24.499], [2.033, 7.845, 17.792], [1.641, 4.126, 24.87], [3.388, 1.357, 23.109], [4.803, 8.281, 20.186], [10.387, 9.332, 22.913], [3.388, 2.831, 24.496], [7.571, 5.105, 16.596], [10.495, 9.354, 20.737], [3.829, 6.585, 15.543], [4.967, 1.247, 19.167], [8.638, 1.687, 24.923], [3.388, 6.608, 23.111], [6.889, 6.607, 23.11], [8.637, 9.376, 24.871], [8.639, 5.495, 23.398], [8.637, 8.7, 14.579], [10.389, 6.61, 23.107], [1.637, 1.685, 24.921], [1.301, 1.528, 19.144], [10.44, 5.256, 19.286], [0.082, 10.401, 19.09], [0.032, 3.906, 20.826], [3.388, 8.082, 24.498], [5.138, 1.685, 24.922], [8.805, 5.175, 21.274], [7.184, 7.554, 20.129], [10.388, 1.359, 23.11], [1.906, 2.95, 20.462], [3.068, 1.433, 15.449], [5.139, 6.935, 24.923], [5.375, 6.505, 19.51], [6.887, 9.331, 22.914], [10.387, 4.082, 22.916], [1.852, 8.107, 20.621], [8.692, 6.262, 19.686], [2.018, 7.368, 15.968], [6.89, 8.08, 24.498], [4.751, 2.924, 20.018], [7.662, 2.894, 16.714], [5.134, 4.126, 24.871], [8.635, 4.127, 24.873], [5.656, 4.125, 16.615], [6.888, 1.358, 23.111], [3.396, 5.708, 19.31], [8.641, 6.935, 24.923], [5.138, 0.245, 23.398], [5.112, 5.459, 21.227], [1.638, 5.354, 21.25], [3.388, 4.082, 22.913], [3.468, 4.254, 20.786], [6.766, 9.438, 20.735], [1.637, 0.246, 23.395], [6.347, 6.274, 15.418], [5.138, 5.496, 23.398], [5.138, 9.376, 24.871], [8.637, 0.246, 23.398], [6.888, 4.08, 22.915], [10.058, 7.712, 19.672], [3.289, 9.474, 20.808], [1.636, 9.376, 24.869], [1.58, 0.139, 21.265], [6.77, 0.199, 19.168], [3.388, 9.33, 22.913], [10.388, 2.831, 24.499], [1.516, 6.596, 19.305], [1.637, 5.496, 23.398], [1.637, 6.935, 24.923], [0.147, 3.211, 17.872], [1.285, 5.44, 16.983], [6.165, 6.197, 12.223], [0.425, 4.171, 16.727], [6.145, 2.714, 16.318], [1.014, 1.0, 16.941], [5.329, 8.588, 15.687], [8.86, 0.838, 17.736], [4.942, 0.154, 14.776], [7.267, 5.404, 18.53], [6.847, 10.024, 13.436], [0.106, 7.49, 15.335], [2.103, 1.976, 16.454], [9.336, 8.112, 15.928], [8.512, 7.022, 16.6], [9.153, 0.444, 13.402], [9.987, 2.22, 20.028], [5.934, 2.275, 14.888], [8.088, 10.177, 14.259], [3.21, 0.288, 19.244], [5.208, 7.109, 16.021], [1.19, 0.563, 13.539], [1.364, 3.26, 15.761], [9.601, 4.581, 16.075], [10.297, 2.907, 13.207], [2.762, 2.438, 17.775], [5.524, 1.598, 17.217]]}, "structure_after_r2SCAN": {"cell_angstrom": [10.5, 10.5, 30.0], "elements": "O O Si O O O O O O O Si O O O Si Si O O Si Si O O Si Si O O Si O Si Si O Si Si Si Si Si O Si Si O Si O Si O O O O O Si O O O O O O Si O O O O O O O Si O O Si O O O O O Hf O O Hf O O O O O Hf Hf Hf O Hf O O O O Hf O O O Hf O O Hf Hf O O O O O O O Hf O O O Hf Hf Hf O O O O O O O O Hf O O O Hf Hf Hf O Hf O Hf O O Hf O O O O Hf Hf Hf O O O O P P O O La La O O O P P O O O O P O P O O O O O O", "tags": "01011101001011010000100101111100011100000000010100001111011111011111100021121221221111222221221111221121121221112112212122112112122221121122122111111111111111111111111111", "positions_angstrom": [[8.918, 8.432, 8.256], [3.527, 10.662, 12.319], [9.775, 1.052, 7.022], [7.662, 9.744, 9.996], [9.865, 8.432, 10.782], [5.646, 0.428, 10.969], [4.837, 8.443, 7.854], [1.646, 7.12, 10.274], [6.283, 1.078, 8.47], [0.777, 1.049, 6.435], [10.143, 4.43, 12.19], [5.702, 6.305, 5.425], [1.186, 9.851, 9.767], [5.008, 6.694, 9.847], [7.134, 6.383, 6.298], [2.23, 10.084, 13.162], [3.78, 4.45, 5.17], [2.109, 9.531, 5.31], [1.842, 8.138, 6.151], [5.511, 2.351, 7.824], [8.938, 5.547, 12.418], [2.535, 3.349, 7.124], [4.111, 5.93, 5.821], [8.267, 3.441, 10.241], [6.579, 3.515, 7.601], [1.528, 8.933, 12.234], [0.647, 0.891, 9.741], [1.073, 5.122, 11.901], [0.968, 8.545, 10.746], [8.559, 8.394, 9.834], [4.159, 5.885, 7.445], [8.142, 3.76, 7.323], [2.794, 3.078, 8.693], [10.514, 1.564, 12.814], [2.182, 5.622, 10.802], [4.854, 6.836, 11.448], [8.94, 2.442, 6.723], [2.239, 0.499, 6.008], [9.228, 8.556, 6.665], [8.087, 7.658, 5.896], [5.133, 6.892, 8.288], [8.111, 5.044, 6.298], [3.501, 2.99, 5.86], [4.367, 2.756, 8.893], [4.866, 2.257, 6.35], [0.087, 1.207, 11.226], [2.849, 6.98, 5.502], [7.184, 4.445, 10.886], [3.508, 9.333, 8.183], [3.264, 0.193, 7.289], [6.653, 6.576, 7.84], [2.259, 8.384, 7.72], [9.718, 3.614, 10.881], [3.516, 5.953, 11.707], [9.506, 10.242, 17.404], [4.423, 9.905, 11.172], [0.204, 7.961, 6.208], [2.443, 4.471, 9.631], [7.751, 1.926, 10.385], [7.848, 7.041, 10.388], [4.706, 8.422, 11.774], [5.906, 7.83, 17.561], [8.663, 4.085, 8.834], [6.869, 0.648, 9.938], [3.699, 9.728, 9.735], [8.162, 1.387, 15.656], [7.586, 5.889, 11.522], [1.837, 1.91, 9.293], [2.801, 9.535, 14.55], [9.102, 10.183, 6.413], [2.8, 1.732, 5.077], [9.939, 0.973, 8.642], [11.094, 9.297, 24.492], [5.811, 1.325, 21.21], [9.319, 11.285, 21.203], [7.593, 4.05, 24.495], [2.466, 8.613, 17.754], [2.346, 5.343, 24.867], [4.093, 2.574, 23.105], [5.525, 9.467, 20.19], [11.092, 10.549, 22.909], [4.094, 4.048, 24.493], [7.735, 6.103, 16.672], [11.177, 10.511, 20.76], [4.219, 7.458, 15.69], [5.696, 2.403, 19.285], [9.344, 2.904, 24.919], [4.093, 7.825, 23.107], [7.595, 7.824, 23.107], [9.342, 10.593, 24.867], [9.344, 6.712, 23.394], [8.586, 9.494, 15.127], [11.094, 7.827, 23.103], [2.342, 2.902, 24.917], [2.017, 2.628, 19.195], [11.222, 6.366, 19.172], [0.829, 11.541, 19.131], [0.716, 5.126, 20.785], [4.094, 9.298, 24.494], [5.843, 2.902, 24.918], [9.542, 6.404, 21.146], [7.93, 8.71, 20.027], [11.093, 2.576, 23.106], [2.622, 4.098, 20.465], [3.061, 2.457, 15.251], [5.844, 8.152, 24.919], [6.113, 7.62, 19.568], [7.593, 10.548, 22.91], [11.093, 5.299, 22.912], [2.573, 9.322, 20.71], [9.387, 7.364, 19.431], [2.284, 8.103, 15.939], [7.595, 9.297, 24.494], [5.531, 4.136, 20.018], [7.791, 3.895, 16.722], [5.839, 5.343, 24.868], [9.34, 5.344, 24.869], [5.827, 5.137, 16.525], [7.594, 2.575, 23.107], [4.087, 6.854, 19.387], [9.346, 8.152, 24.919], [5.844, 1.462, 23.394], [5.796, 6.647, 21.27], [2.311, 6.502, 21.274], [4.093, 5.298, 22.909], [4.184, 5.386, 20.786], [7.493, 10.569, 20.717], [2.342, 1.462, 23.392], [6.745, 7.358, 15.367], [5.843, 6.712, 23.395], [5.843, 10.592, 24.867], [9.342, 1.463, 23.394], [7.593, 5.297, 22.911], [10.761, 8.79, 19.849], [4.005, 10.674, 20.827], [2.342, 10.593, 24.865], [2.289, 1.34, 21.274], [7.454, 1.392, 19.193], [4.094, 10.547, 22.91], [11.094, 4.048, 24.495], [2.198, 7.762, 19.502], [2.343, 6.713, 23.395], [2.342, 8.152, 24.919], [-0.19, 4.502, 17.343], [1.259, 6.373, 16.198], [6.191, 6.343, 12.23], [0.25, 5.205, 16.104], [6.293, 3.698, 16.283], [1.055, 2.03, 16.759], [5.528, 9.589, 15.88], [9.372, 2.143, 17.734], [4.952, 1.085, 14.879], [7.712, 6.349, 18.689], [6.896, 10.789, 13.755], [0.383, 8.912, 15.669], [2.042, 3.04, 16.184], [9.556, 9.153, 16.36], [9.058, 7.834, 17.047], [9.27, 0.75, 13.469], [10.734, 3.509, 19.759], [6.05, 3.181, 14.888], [8.175, 10.92, 14.521], [3.909, 1.513, 19.249], [5.572, 8.079, 16.075], [1.336, 0.899, 13.448], [1.204, 4.131, 15.334], [9.473, 5.651, 15.366], [10.343, 3.139, 13.202], [2.662, 3.68, 17.451], [5.648, 2.635, 17.245]]}, "run_times": ["melt and quench of 2 cells with the learned potential PET-MAD, 64 runs (170 atoms): 2,454 to 5,757 s each on 4 vCPUs (AMD EPYC, Intel Xeon).", "r²SCAN relaxation, 128 runs (170 atoms): 108 to 1,222 s each on 16 vCPUs (AMD EPYC, Intel Xeon).", "HSE06 single point, 4 runs (170 atoms): 408 to 921 s each on 16 vCPUs (AMD EPYC, Intel Xeon)."]}